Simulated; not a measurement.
{"formula": "In4Te3", "space_group": "Pnnm", "property": "the gap, split-off energies, and Rashba and valley splittings of an insulator", "method": {"name": "a study of the band edges with spin–orbit coupling, starting from the crystal as relaxed in r²SCAN+rVV10", "program": "dft", "settings": {"functional": "r2SCAN"}, "run_in": "r²SCAN with spin–orbit coupling", "as_run": ["The DFT code calculated the crystal again in r²SCAN with spin–orbit coupling, self-consistently and with no atom moved."], "in_general": "The DFT code finds the band edges self-consistently with spin–orbit coupling, on the ground state's structure. A Rashba or other linear coefficient is half the slope at which the spins' branches part, from where time reversal joins them. In r²SCAN, split-off energies lie typically 5% under the measurements in Carrier and Wei (arXiv:cond-mat/0403409). One giant Rashba splitting matches Sakano's photoemission (arXiv:1205.3005). The gaps are too narrow. The DFT code gives the levels and spins. Our own scripts take their differences and slopes, and take the crystal field out of a split-off energy by Hopfield's model."}, "notes": ["The DFT code calculated the crystal again in r²SCAN with spin–orbit coupling, self-consistently and with no atom moved.", "The crystal has an inversion, which with time reversal keeps every level twofold, so no band's spins are split."], "values": {"band_gap_with_spin–orbit_coupling_in_r²SCAN_in_eV": 0.31, "split-off_energy_of_the_valence_edge_in_r²SCAN_in_eV": null, "spin_splitting_at_the_valence_edge_in_r²SCAN_in_meV": 0, "linear_coefficient_of_the_valence_edge's_spin_splitting_in_r²SCAN_in_eV_Å": 0, "share_of_Rashba's_pattern_in_the_valence_edge's_spins_in_r²SCAN_in_%": 0, "share_of_the_valence_edge's_spins_on_one_axis_in_r²SCAN_in_%": null, "overall_share_of_the_valence_edge's_spins_on_one_axis_in_r²SCAN_in_%": null, "split-off_energy_of_the_conduction_edge_in_r²SCAN_in_eV": null, "spin_splitting_at_the_conduction_edge_in_r²SCAN_in_meV": 0, "linear_coefficient_of_the_conduction_edge's_spin_splitting_in_r²SCAN_in_eV_Å": 0, "share_of_Rashba's_pattern_in_the_conduction_edge's_spins_in_r²SCAN_in_%": 0, "share_of_the_conduction_edge's_spins_on_one_axis_in_r²SCAN_in_%": null, "overall_share_of_the_conduction_edge's_spins_on_one_axis_in_r²SCAN_in_%": null, "valley_splitting_of_the_valence_edge_in_r²SCAN_in_meV": 0}, "structure": {"cell": {"a": 12.838, "b": 15.713, "c": 4.454}, "sites": [["In", "4g", 0.0257, 0.1852, 0], ["In", "4g", 0.1063, 0.4292, 0], ["In", "4g", 0.1456, 0.0375, 0], ["In", "4g", 0.1554, 0.7145, 0], ["Te", "4g", 0.3525, 0.4241, 0], ["Te", "4g", 0.3598, 0.0961, 0], ["Te", "4g", 0.3628, 0.7758, 0]], "relaxed_in": "r²SCAN+rVV10", "starting_structure": "a measured one from the Crystallography Open Database"}, "notes_on_the_results": {"notes": ["Band gap with the coupling: 0.31 eV, indirect, from Γ to a point near k = (0, 0.06, 0), against 0.34 eV without it. At the valence edge's k-point the direct gap is only 8.1 meV wider. Here k is in the reciprocal axes of the conventional cell.", "Without the coupling, neither edge is a threefold level that lies clear of the other bands, so no split-off energy is given."]}, "run_times": {"this_calculation": ["r²SCAN single point, 2 runs (28 atoms): 38 s (12 k-points) and 64 s (60 k-points) on 4 vCPUs (Intel Xeon 6975P-C).", "r²SCAN single point with band energies (28 atoms, 24 k-points, bands at 66 k-points): 4 s on one H100 GPU.", "r²SCAN single point with band energies (28 atoms, 24 k-points, bands at 4 k-points): 34 s on 4 vCPUs (Intel Xeon 6975P-C).", "r²SCAN+SOC single point with band energies (28 atoms, 20 k-points, with a search for the band edges over many further k-points): 39 s on 16 vCPUs (AMD EPYC).", "Together these used 19 vCPU-minutes and 4 s of an H100."]}}